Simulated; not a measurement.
{"formula": "Pd2Ga3", "space_group": "P-3m1", "property": "relaxed structure and formation energy", "method": {"name": "r²SCAN", "program": "dft", "known_error": "On alloys and other crystals with few anions or none in our tests, it missed measured formation enthalpies by 0.05 eV per atom and volumes by 1.5% on average. Its competing phases and elements may have used any of our builds. Put on one zero, their energies agreed within 0.13 meV per atom in nine of ten, but about one magnetic run in fifty ended in another state."}, "notes": ["A learned potential took the relaxation's first steps, and DFT finished it. No distortion of lower symmetry was looked for, except any that an order of spins or orbitals brings, so the crystal may be unstable against one.", "The hull is built from a list of measured and predicted phases of these elements, in the same method. Most of those were relaxed by a learned potential and then loosely by DFT, which in a few left the potential's cell as it was.", "In our tests the cohesive energies of 22 transition metals missed by 0.4 eV per atom on average, and a compound carries its elements' errors in proportion.", "The states at the Fermi level are averaged over about 0.1 eV.", "A label such as Ga1 counts that element's sites, in the structure's order.", "The formation energy is relative to fcc Pd (ferromagnetic in r²SCAN, unlike the real metal; the moments lower that metal by about 10 meV per Pd atom) and α-Ga.", "Our list of phases has no other structure of this formula, so none was compared."], "structure": {"cell": {"a": 4.254, "c": 5.174}, "sites": [["Pd", "2d", "1/3", "2/3", 0.1513], ["Ga", "1a", 0, 0, 0], ["Ga", "2d", "1/3", "2/3", 0.6387]], "relaxed_in": "r²SCAN", "before_relaxation": {"source": "a calculated one from the Alexandria database", "space_group": "P-3m1", "cell": {"a": 4.337, "c": 5.192}, "sites": [["Pd", "2d", "1/3", "2/3", 0.1493], ["Ga", "1a", 0, 0, 0], ["Ga", "2d", "1/3", "2/3", 0.6389]]}}, "values": {"formation_energy_eV_per_atom": -0.538, "energy_above_hull_meV_per_atom": 0, "cohesive_energy_eV_per_atom": 3.88, "band_gap_eV": 0.0, "states_at_fermi_level_per_eV_per_atom": 0.28, "unenhanced_sommerfeld_coefficient_mJ_per_K2_per_mol_of_atoms": 0.65, "density_g_per_cm3": 8.64, "volume_Å3_per_atom": 16.22, "magnetic_order": "none", "dimensions_of_bonding": 3, "is_polar": false, "nearest_neighbours_Å": {"Pd–Ga": 2.52}, "neighbours": {"Pd": "8 Ga at 2.52 to 2.69 Å and 3 Pd at 2.91 Å", "Ga1": "6 Pd at 2.58 Å and 6 Ga at 3.09 Å", "Ga2": "5 Pd (1 at 2.52, 1 at 2.65 and 3 at 2.69 Å) and 6 Ga (3 at 2.84 and 3 at 3.09 Å)"}, "lowest_mixture_of_other_formulas": [{"formula": "PdGa", "space_group": "P2_13", "share_of_atoms": 0.5, "formation_energy_eV_per_atom": -0.656, "structure_is_from": "the Materials Project"}, {"formula": "Pd3Ga7", "space_group": "Im-3m", "share_of_atoms": 0.5, "formation_energy_eV_per_atom": -0.418, "structure_is_from": "the Materials Project"}], "energy_above_that_mixture_meV_per_atom": -1}, "notes_on_the_results": {"notes": ["The relaxed crystal is itself among the listed phases, one built by analogy with a form of Pt₂Ga₃.", "No lower state came from starting with parallel spins."]}, "run_times": {"relaxation_and_ground_state": ["The learned potential PET-MAD, first guess at the structure, which DFT may not use (5 atoms): 12 s on 4 vCPUs (AMD EPYC).", "r²SCAN single point, 5 runs (5 atoms): from 5 s (525 k-points, light settings) to 10 s (1,152 k-points) on 4 vCPUs (AMD EPYC), summing to 39 s.", "r²SCAN relaxation (5 atoms, 525 k-points, 6 steps): 14 s on 4 vCPUs (AMD EPYC).", "r²SCAN relaxation (5 atoms, 1,152 k-points, 6 steps): 8 s on 16 vCPUs (AMD EPYC).", "r²SCAN single point with band energies (5 atoms, 486 k-points, bands at 330 k-points): 11 s on 4 vCPUs (AMD EPYC).", "Together these used 7.2 vCPU-minutes."]}}